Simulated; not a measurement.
{"formula": "MgPuBr6", "space_group": "P-31m", "property": "Bader charges", "method": {"name": "r²SCAN+rVV10, with Bader's analysis of the density", "program": "our DFT code", "known_error": "In our tests on over 100 crystals, our DFT code's and VASP's mean charges of an element differed by 0.01 e in the median, and by about 0.3 e at most, in perchlorates, where our DFT code's match a calculation with all the electrons."}, "notes": ["A Bader charge is not an oxidation state: in a salt it's usually smaller, and in an alloy it also counts how the atoms share the space.", "Our own script averages the atoms' charges, and gives any maximum of the density on a bond between two like atoms of a non-metal or metalloid to those atoms.", "The values leave out spin–orbit coupling.", "The remaining notes are on the crystal's structure and ground state.", "A partly filled 5f shell has several states in r²SCAN, and a calculation can end in one that is up to 0.1 eV per atom above the lowest, with another gap and another ranking of the magnetic orders.", "r²SCAN puts the filled 5f levels of plutonium too high and the empty ones too low, so the real gap may be much wider than r²SCAN's, as it was by 1.5 to 2 eV in our tests of three dioxides.", "r²SCAN+rVV10 can choose the wrong magnetic order, or give one to a crystal that really has none."], "caution": "The crystal's structure or ground state is in some doubt; see the notes after the results.", "values": {"mean_charges_e": {"Mg": 1.71, "Pu": 2.05, "Br": -0.63}, "mean_basin_volumes_Å3": {"Mg": 5.9, "Pu": 19.3, "Br": 38.9}}, "structure": {"cell": {"a": 6.624, "c": 6.872}, "sites": [["Mg", "1a", 0, 0, 0], ["Pu", "1b", 0, 0, 0.5], ["Br", "6k", 0.3182, 0, 0.2397]], "relaxed_in": "r²SCAN+rVV10", "starting_structure": "a calculated one from the Alexandria database"}, "ground_state": {"method": "r²SCAN+rVV10", "program": "our DFT code", "energy_above_hull_meV_per_atom": 48, "magnetic_order": "antiferromagnetic", "kind_of_order_is_decided_in_this_method": false}, "notes_on_the_results": {"notes": ["The remaining notes are on the crystal's structure and ground state.", "The crystal's relaxation began in space group C2/m with 8 atoms in the primitive cell, and ended within 0.03 Å of the higher symmetry of space group P-31m.", "The ground state's moments on plutonium are the spins alone, without the orbital moments that spin–orbit coupling brings. The real moments on plutonium, and their order, may be quite different, or they may vanish.", "The magnetic order is undecided, since the states that were compared may fill their orbitals differently."]}, "run_times": {"this_property": ["Our DFT code, r²SCAN+rVV10 single point with Bader charges (16 atoms, 72 k-points, spin-polarised): 7.1 min on 16 vCPUs (Intel Xeon)."]}}